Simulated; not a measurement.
{"material": "amorphous Si₇₀Y₃₀ oxynitride with 31% N", "nominal_atomic_percent": {"N": 19.08, "O": 42.48, "Si": 26.91, "Y": 11.53}, "how_its_cells_were_made": "The learned potential PET-MAD-S 1.6 cooled 6 melts of about 102 atoms (starting temperature 3800 to 4200 K) at 84 to 93 K/ps, with its pressure corrected to DFT's, to 45% of their starting temperature, and then to 300 K in a few ps. VASP, in r²SCAN+rVV10 without spin, then relaxed each glass's atoms and volume at 0 K. Springs kept the hot anions from pairing. So fast a quench leaves more disorder than a real glass has, and the composition may really crystallise or unmix.", "cell": "Number 2 of 6. One cell's values scatter about the glass's.", "atoms_in_the_cell": {"N": 20, "O": 44, "Si": 28, "Y": 12}, "structure": {"method": "A learned potential's quench, last relaxed in r²SCAN+rVV10 by our DFT code.", "cubic_cell_side_angstrom": 11.025, "positions_angstrom": {"N": [[7.97, 0.58, 0.3], [2.53, 10.44, 1.28], [1.87, 4.08, 3.34], [5.24, 0.26, 0.81], [3.31, 1.72, 2.58], [9.15, 9.24, 5.22], [10.16, 7.81, 7.32], [10.15, 4.9, 8.24], [5.66, 1.47, 7.23], [2.22, 1.86, 8.03], [0.6, 4.29, 10.7], [0.08, 9.09, 2.34], [0.66, 1.51, 3.95], [4.24, 10.44, 3.91], [4.12, 8.98, 10.37], [8.35, 6.79, 9.33], [6.75, 2.64, 1.68], [3.24, 1.67, 10.68], [7.03, 9.19, 10.46], [3.81, 7.59, 6.96]], "O": [[0.3, 10.06, 6.79], [8.37, 4.92, 1.21], [5.88, 7.69, 8.48], [9.68, 0.38, 2.58], [5.87, 5.27, 1.9], [6.61, 8.18, 6.02], [6.8, 10.56, 5.09], [9.39, 4.51, 5.63], [5.4, 5.97, 5.7], [7.52, 2.68, 5.57], [7.12, 4.78, 7.54], [4.54, 4.88, 8.09], [3.73, 5.61, 0.21], [9.0, 0.19, 9.19], [2.71, 5.55, 5.61], [0.73, 8.04, 5.01], [6.97, 0.06, 2.73], [2.91, 1.91, 5.03], [7.45, 4.59, 3.7], [10.34, 5.37, 3.01], [9.25, 2.79, 3.6], [10.87, 2.33, 1.5], [5.67, 0.06, 9.3], [10.03, 2.26, 7.13], [2.01, 5.3, 8.59], [5.85, 4.19, 10.46], [1.85, 10.49, 9.64], [7.46, 10.18, 7.46], [9.41, 2.78, 10.32], [9.83, 9.51, 10.79], [4.92, 9.9, 7.16], [5.45, 1.74, 4.38], [6.03, 6.71, 10.73], [10.37, 6.81, 0.91], [8.34, 7.15, 2.66], [0.07, 6.8, 9.44], [5.09, 3.62, 6.03], [6.42, 8.78, 3.22], [7.26, 2.37, 9.27], [0.55, 1.46, 10.29], [3.98, 7.38, 4.11], [1.38, 8.41, 10.95], [0.74, 3.89, 6.22], [1.75, 7.05, 2.14]], "Si": [[5.43, 10.05, 10.59], [0.56, 5.21, 9.29], [3.57, 0.82, 1.12], [5.31, 8.34, 7.07], [5.68, 4.87, 6.92], [10.33, 1.78, 3.02], [5.98, 2.25, 5.82], [4.02, 1.09, 4.02], [5.32, 5.4, 0.34], [10.61, 8.75, 5.98], [9.35, 6.07, 1.98], [10.92, 2.82, 10.96], [8.4, 1.52, 9.96], [9.73, 6.64, 8.39], [7.67, 9.51, 5.97], [2.64, 9.55, 10.87], [6.97, 7.62, 9.73], [7.14, 4.13, 2.08], [8.41, 3.63, 4.66], [0.53, 7.85, 1.35], [8.4, 10.21, 10.45], [6.01, 10.97, 7.68], [10.26, 3.82, 6.88], [2.06, 1.22, 9.55], [3.82, 6.67, 5.57], [5.92, 10.24, 3.73], [6.72, 1.02, 1.43], [2.04, 2.47, 3.59]], "Y": [[0.08, 9.15, 8.92], [0.21, 10.88, 1.1], [2.35, 8.92, 3.45], [0.75, 1.18, 6.34], [2.83, 3.76, 6.96], [6.31, 6.79, 3.75], [7.92, 4.5, 9.57], [5.04, 2.32, 9.39], [8.84, 9.39, 3.01], [3.74, 6.75, 9.11], [1.95, 4.98, 1.42], [0.7, 5.54, 4.62]]}}, "density": {"method": "The volume that VASP's r²SCAN+rVV10 gave after the learned potential's quench.", "known_error": "It was 4% from the measured density (root mean square) in 45 oxide glasses and dense films.", "g_per_cm3": 3.52}, "thermal_conductivity": {"method": "Calculated by the harmonic theory of Allen and Feldman, in r²SCAN+rVV10 without spin, by our plane-wave PAW DFT code. That relaxed the cell's atoms again at its volume, to 0.003 eV/Å, and found its force constants by perturbation theory, at 500 eV and Γ. They were interpolated to 4×4×4 wavevectors, with the long-ranged forces of the Born charges. A mode's diffusivity sums its couplings to the others by the heat flux, and we gave that sum's delta function a Gaussian's standard deviation of 1.4 meV, which is four spacings of the lower half of the modes. The modes have Bose–Einstein statistics, and the structure is frozen at every temperature. Anharmonicity, the long free paths of sound waves, any electrons' heat and a film's interfaces are left out.", "known_error": "It usually reads low, and it failed its check on films. For about 55 bulk oxide glasses at room temperature, it gave a median 0.8 of the measured value, and 0.65 to 1.1 for eight in ten. About a quarter of those were measured as diffusivities, which we multiplied by our own heat capacities. For 19 oxide and nitride films the median was 0.8 too, but that range was 0.5 to 1.6, and it predicted the changes between one laboratory's films no better than assuming none. In–Zn and In–Ga–Zn oxides read 0.45 to 0.75, and no oxide of Hf or Zr could be checked. Other temperatures are nearly unchecked, and the cold values can be much lower still, as Si₃N₄'s was at 100 K.", "at_300_k_w_per_m_k": 0.843, "along_x_y_and_z_at_300_k_w_per_m_k": [0.84, 0.912, 0.777], "by_temperature_w_per_m_k": {"100 K": 0.411, "150 K": 0.578, "200 K": 0.696, "250 K": 0.78, "300 K": 0.843, "400 K": 0.927, "500 K": 0.978, "600 K": 1.01}}, "dielectric_response": {"method": "Perturbation theory in r²SCAN+rVV10 by our DFT code, on a shifted 2×2×2 mesh, with the ions' part from the harmonic modes at Γ. One soft mode can dominate that part in a cell.", "known_error": "These weren't themselves checked against measurements. In 356 oxide cells both constants were a median 2% above those of a method in VASP, whose static constant erred by about 25% against measured oxides. That one was 1.6 to 1.8 times too high for five of nine films with much La or Zr, and only 0.4 to 0.6 of the four highest measured constants, those of Nb₂O₅, SrTa₂O₆, LaLuO₃ and a bismuth borate.", "electronic_dielectric_constant": 3.36, "static_dielectric_constant": 10.2, "mean_born_charges_e": {"N": -2.34, "O": -1.98, "Si": 3.21, "Y": 3.68}}, "run_times": ["r²SCAN+rVV10 relaxation, perturbation theory with a field and Allen–Feldman sums in our DFT code (104 atoms): 546 s on 16 vCPUs (AMD EPYC)."]}